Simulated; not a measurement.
{"formula": "RbNb(AsO4)2", "space_group": "C2/m", "property": "band gap", "method": {"name": "HSE06, without phonons or spin–orbit coupling, but for the values that name the coupling", "program": "dft"}, "notes": ["Coordinates of k are in the reciprocal axes of the conventional cell."], "structure": {"cell": {"a": 8.728, "b": 5.478, "c": 8.469, "beta": 94.24}, "sites": [["Rb", "2a", 0, 0, 0], ["Nb", "2c", 0, 0, 0.5], ["As", "4i", 0.3652, 0, 0.7042], ["O", "4i", 0.2198, 0, 0.5576], ["O", "4i", 0.3139, 0, 0.8847], ["O", "8j", 0.0252, 0.2525, 0.3362]], "relaxed_in": "r²SCAN", "starting_structure": "a calculated one, made by putting other elements into a structure from the Materials Project or the Crystallography Open Database and relaxing it with the learned potential PET-OMat"}, "values": {"band_gap_eV": 4.12, "gap_type": "indirect, but nearly direct", "valence_top_at": "zone-boundary point k = (1, 0, 0)", "conduction_bottom_at": "zone-boundary point k = (1, 0, −0.5)", "least_direct_gap_eV": 4.14, "least_direct_gap_at": "zone-boundary point k = (1, 0, 0)", "band_gap_with_spin_orbit_eV": 4.12}, "ground_state": {"method": "r²SCAN", "program": "dft", "energy_above_hull_meV_per_atom": 0, "band_gap_eV": 3.0, "magnetic_order": "none"}, "notes_on_the_results": {"notes": ["Spin–orbit coupling doesn't change the gap in r²SCAN on this structure, and so is taken not to change HSE06's."], "on_the_method": {"known_error": "In our tests on 35 oxides of early transition metals to which it gave over 4 eV, HSE06's gap was always wider than the measured one, mostly an edge of absorption, by 1.0 eV on average."}}, "run_times": {"this_property": ["HSE06 single point with band energies (12 atoms, 30 k-points, bands at 4 k-points): 8 s on 16 vCPUs (AMD EPYC).", "r²SCAN+SOC single point with band energies (12 atoms, 50 k-points, with a search for the band edges over many further k-points): 7 s on 16 vCPUs (AMD EPYC).", "Together these used 4.0 vCPU-minutes.", "Of these, the runs added for a study of the band edges with spin–orbit coupling (methods run: r²SCAN+SOC) used 1.9 vCPU-minutes.", "A calculation may also rest on runs that weren't added for it."]}}